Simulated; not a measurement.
{"formula": "La6BiTe5", "space_group": "C2/m", "property": "orbital make-up of the electronic states", "method": {"name": "r²SCAN+rVV10, with Löwdin's projections of the states", "program": "our DFT code", "known_error": "In our tests on 61 crystals, our DFT code and VASP agreed within 0.05 eV on a centre and 1 point on a share nine times in ten, but another choice of orbitals often changes a share by 10 to 60% of itself, and typically moves a centre by 0.1 eV, or by 0.3 for an early metal's d and 0.7 for a metal's p."}, "notes": ["Our DFT code projects the states on free atoms' orbitals, made orthogonal by Löwdin's method, and our own script averages over energy, so counts and shares are approximate.", "A shell's centre is the mean energy of the middle 80% of its filled states, over all its element's atoms, and its marks are the means around their 10% and 90% points. Its count includes its share of the bonds, so a formally empty shell has one too.", "Energies are from the Fermi level, and states are counted down to −12 eV, or −17 for La 5d, Bi 6s, Bi 6p, Te 5s and Te 5p. A shell may have gaps between its marks, so its centre is a mean and needn't be a level. Weight in a distant band can pull a mark far out, and the centre too.", "Densities of states are of both spins, and are converged to about 5%, except beside narrow peaks and in dips. Those at the Fermi level are averaged over about 0.1 eV, so beside a steep edge they take in its tail.", "The rest of the states lies in shells that aren't named, such as most elements' outer s, or in no orbital, as between the atoms. Most metals' empty p shells aren't projected on, so their neighbours' counts and shares take in part of that weight.", "The d shell of La is wide enough to take in part of the neighbours' states, so its weight in the filled states and at the Fermi level can be too high.", "The f shell of La is empty in the free atom, so its count is mixed in from other states, and its weight in the filled states and at the Fermi level depends much on the projection.", "These states are calculated without spin–orbit coupling, which would split Bi 6p and Te 5p."], "structure": {"cell": {"a": 7.951, "b": 13.772, "c": 7.945, "beta": 109.51}, "sites": [["La", "4i", 0.2503, 0, 0.7489], ["La", "8j", 0.2493, 0.3331, 0.749], ["Bi", "2a", 0, 0, 0], ["Te", "2d", 0, 0.5, 0.5], ["Te", "4g", 0, 0.3331, 0], ["Te", "4h", 0, 0.1663, 0.5]], "relaxed_in": "r²SCAN+rVV10", "starting_structure": "a calculated one from the Alexandria database"}, "values": {"filled_shells": {"La 5d": {"electrons_per_atom": 2.2, "centre_eV": null, "lower_mark_eV": null, "upper_mark_eV": -0.3}, "La 4f": {"electrons_per_atom": 0.2, "centre_eV": -1.93, "lower_mark_eV": -4.1, "upper_mark_eV": -0.1}, "Bi 6s": {"electrons_per_atom": 1.5, "centre_eV": -11.0, "lower_mark_eV": -11.0, "upper_mark_eV": -11.0}, "Bi 6p": {"electrons_per_atom": 3.7, "centre_eV": -2.44, "lower_mark_eV": -3.5, "upper_mark_eV": -2.2}, "Te 5s": {"electrons_per_atom": 1.6, "centre_eV": -12.25, "lower_mark_eV": -12.5, "upper_mark_eV": -12.0}, "Te 5p": {"electrons_per_atom": 4.4, "centre_eV": -4.01, "lower_mark_eV": -4.9, "upper_mark_eV": -3.3}}, "states_at_the_fermi_level_per_eV_per_atom": 0.62, "mean_states_per_eV_per_atom_in_ranges_from_the_fermi_level": {"−1.5 to 0 eV": 0.28, "−0.3 to 0 eV": 0.51, "0 to 0.3 eV": 0.73, "0 to 1.5 eV": 3.05}, "shares_at_the_fermi_level_percent": {"La 5d": 71, "La 4f": 17, "Te 5p": 4, "Bi 6p": 2, "the rest": 6}, "states_at_the_fermi_level_per_eV_per_atom_of_its_element": {"La 5d": 0.87, "La 4f": 0.2, "Bi 6s": 0.004, "Bi 6p": 0.12, "Te 5s": 0.004, "Te 5p": 0.065}}, "ground_state": {"method": "r²SCAN+rVV10", "program": "our DFT code", "energy_above_hull_meV_per_atom": 0, "magnetic_order": "none"}, "notes_on_the_results": {"notes": ["Part of La 5d lies far down, among the s bands, which pull its lower mark down to −8.3 eV, and can pull its centre too, which comes out at −2.96 eV, so neither is given as a value.", "Within 1.5 eV of the Fermi level the density of states, per eV and atom and averaged over about 0.1 eV, is highest (13.20) at the upper end of that range. Unaveraged, it is under 0.002, as in a gap or a very light band, from about −1.92 to −1.47 eV."]}, "run_times": {"this_property": ["Our DFT code, r²SCAN+rVV10 single point with density of states (12 atoms, 180 k-points, 900-point k-mesh for the density of states): 1.7 min on 16 vCPUs (AMD EPYC)."]}}